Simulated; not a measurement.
{"formula": "Cs3AuGe4", "space_group": "Pmmn", "property": "phonon spectrum", "method": {"name": "harmonic phonons by finite displacements in r²SCAN", "program": "The DFT code for the forces and phonopy 4.13 for the interpolation, with our own scripts for the force constants and sums", "known_error": "In our tests of r²SCAN on insulators without moments, the highest optical frequency at Γ, without any longitudinal shift, was typically 1.3% from the measured one (91 crystals) and the entropy at 298 K 1.2% (62), with nine in ten within about 6 and 4%, but one soft polar mode was 30% too low."}, "notes": ["The force constants are from frozen waves at 8 distinct wavevectors, on a superlattice that is at least 12 Å across.", "The LO–TO splitting is from Born charges and ε∞ found by perturbation theory with r²SCAN.", "The sums over the modes are given whether or not the crystal survives to each temperature, and leave out anharmonicity and thermal expansion.", "An instability between the calculated wavevectors could be missed, as could a weak one to a uniform strain.", "The Debye temperature is that of a Debye spectrum with the same mean frequency, and can lie far from the usual one, which rests on the sound waves.", "The dispersion's lines are in the reciprocal axes of the conventional cell, and run from Γ up to the wave that doubles the primitive cell. A point with * is interpolated, which is least sure for the lowest branches, and can make a real mode imaginary. At ζ = 0 the longitudinal modes have their shift for that direction.", "Wavevectors q are in the reciprocal axes of the conventional cell.", "The values leave out spin–orbit coupling.", "The remaining notes are on the crystal's structure and ground state.", "In an intermetallic compound, boride, carbide or silicide of a transition metal, the gap in r²SCAN can be too wide as well as too narrow.", "With spin–orbit coupling a gap in r²SCAN is usually too narrow, so it needn't be nearer the real one than the gap without."], "structure": {"origin_choice": 2, "cell": {"a": 7.268, "b": 13.158, "c": 6.162}, "sites": [["Cs", "2a", 0.25, 0.25, 0.0675], ["Cs", "4e", 0.25, 0.0159, 0.6572], ["Au", "2b", 0.25, 0.75, 0.8027], ["Ge", "4e", 0.25, 0.6461, 0.1658], ["Ge", "4f", 0.5636, 0.25, 0.564]], "relaxed_in": "r²SCAN", "starting_structure": "a measured one from the Crystallography Open Database"}, "values": {"has_imaginary_modes": false, "highest_frequency_cm-1": 265, "optical_frequencies_at_gamma_cm-1": [19, 25, 27, 30, 30, 32, 38, 40, 41, 46, 47, 51, 52, 54, 57, 57, 58, 63, 64, 67, 67, 68, 69, 70, 74, 77, 80, 116, 116, 122, 123, 124, 124, 167, 167, 194, 194, 202, 202, 203, 203, 204, 204, 264, 265], "frequencies_at_zone_boundary_cm-1": {"q = (0, 1/2, 0)": [13, 13, 14, 14, 26, 26, 31, 31, 35, 35, 40, 40, 45, 45, 52, 52, 54, 54, 58, 58, 64, 64, 64, 64, 68, 68, 72, 72, 88, 88, 116, 116, 123, 123, 124, 124, 167, 167, 194, 194, 202, 202, 203, 203, 204, 204, 265, 265], "q = (0, 0, 1/2)": [16, 22, 27, 31, 32, 33, 38, 39, 40, 43, 45, 48, 48, 50, 52, 52, 53, 55, 56, 59, 63, 64, 64, 66, 66, 67, 70, 73, 85, 85, 109, 111, 118, 118, 122, 123, 168, 168, 184, 184, 202, 202, 203, 203, 204, 204, 262, 262], "q = (1/2, 1/2, 0)": [19, 19, 25, 25, 29, 29, 38, 38, 41, 41, 44, 44, 48, 48, 49, 49, 56, 56, 57, 57, 63, 63, 64, 64, 71, 71, 72, 72, 74, 74, 118, 118, 122, 122, 123, 123, 168, 168, 194, 194, 202, 202, 204, 204, 204, 204, 265, 265], "q = (1/2, 0, 1/2)": [19, 19, 34, 34, 38, 38, 40, 40, 42, 42, 47, 47, 47, 47, 50, 50, 54, 54, 56, 56, 58, 58, 67, 67, 70, 70, 71, 71, 85, 85, 109, 109, 118, 118, 122, 122, 169, 169, 184, 184, 202, 202, 202, 202, 204, 204, 262, 262], "q = (0, 1/2, 1/2)": [22, 22, 29, 29, 32, 32, 39, 39, 41, 41, 43, 43, 50, 50, 51, 51, 56, 56, 58, 58, 61, 61, 65, 65, 68, 68, 71, 71, 86, 86, 110, 110, 118, 118, 122, 122, 168, 168, 184, 184, 202, 202, 203, 203, 204, 204, 262, 262], "q = (1/2, 1/2, 1/2)": [22, 22, 34, 34, 38, 38, 41, 41, 42, 42, 42, 42, 44, 44, 51, 51, 56, 56, 57, 57, 61, 61, 64, 64, 68, 68, 73, 73, 85, 85, 109, 109, 118, 118, 122, 122, 169, 169, 184, 184, 202, 202, 202, 202, 204, 204, 262, 262], "q = (1/2, 0, 0)": [23, 23, 23, 23, 27, 27, 42, 42, 42, 42, 44, 44, 46, 46, 51, 51, 51, 51, 58, 58, 62, 62, 63, 63, 71, 71, 74, 74, 75, 75, 118, 118, 122, 122, 123, 123, 167, 167, 194, 194, 202, 202, 204, 204, 204, 204, 265, 265]}, "dispersion_cm-1": {"(ζ, 0, 0)": {"ζ = 0": [0, 0, 0, 19, 25, 27, 30, 31, 34, 38, 40, 41, 46, 47, 51, 52, 54, 57, 57, 58, 63, 64, 67, 68, 69, 70, 74, 77, 80, 82, 116, 117, 123, 123, 124, 124, 167, 167, 194, 194, 202, 202, 203, 203, 204, 204, 264, 265], "ζ = 1/4*": [13, 13, 24, 24, 28, 28, 32, 33, 38, 39, 41, 42, 46, 46, 51, 51, 54, 54, 56, 57, 63, 63, 67, 67, 69, 71, 73, 75, 78, 79, 117, 118, 122, 122, 124, 124, 167, 167, 194, 194, 202, 202, 203, 203, 204, 204, 265, 265], "ζ = 1/2": [23, 23, 23, 23, 27, 27, 42, 42, 42, 42, 44, 44, 46, 46, 51, 51, 51, 51, 58, 58, 62, 62, 63, 63, 71, 71, 74, 74, 75, 75, 118, 118, 122, 122, 123, 123, 167, 167, 194, 194, 202, 202, 204, 204, 204, 204, 265, 265]}, "(0, ζ, 0)": {"ζ = 0": [0, 0, 0, 19, 25, 27, 31, 32, 34, 38, 40, 41, 46, 48, 51, 52, 54, 57, 57, 58, 63, 64, 67, 67, 68, 69, 70, 74, 77, 93, 116, 116, 123, 123, 124, 124, 167, 167, 194, 194, 202, 202, 203, 203, 204, 204, 264, 265], "ζ = 1/4*": [7, 7, 13, 18, 22, 28, 31, 32, 35, 37, 40, 41, 44, 48, 50, 53, 53, 56, 58, 59, 63, 64, 66, 66, 68, 69, 70, 73, 82, 92, 116, 116, 123, 123, 124, 124, 167, 167, 194, 194, 202, 202, 203, 203, 204, 204, 264, 265], "ζ = 1/2": [13, 13, 14, 14, 26, 26, 31, 31, 35, 35, 40, 40, 45, 45, 52, 52, 54, 54, 58, 58, 64, 64, 64, 64, 68, 68, 72, 72, 88, 88, 116, 116, 123, 123, 124, 124, 167, 167, 194, 194, 202, 202, 203, 203, 204, 204, 265, 265]}, "(0, 0, ζ)": {"ζ = 0": [0, 0, 0, 19, 25, 27, 30, 31, 32, 38, 40, 41, 46, 47, 51, 52, 55, 57, 58, 59, 63, 64, 67, 67, 68, 69, 70, 74, 77, 80, 116, 116, 123, 123, 124, 127, 167, 167, 194, 194, 202, 202, 203, 203, 204, 204, 264, 265], "ζ = 1/4*": [14, 16, 25, 25, 26, 32, 33, 39, 40, 41, 42, 46, 49, 50, 51, 52, 55, 56, 60, 60, 61, 63, 64, 66, 66, 67, 69, 71, 75, 77, 117, 117, 119, 122, 122, 123, 167, 168, 189, 190, 202, 202, 202, 202, 204, 204, 263, 263], "ζ = 1/2": [16, 22, 27, 31, 32, 33, 38, 39, 40, 43, 45, 48, 48, 50, 52, 52, 53, 55, 56, 59, 63, 64, 64, 66, 66, 67, 70, 73, 85, 85, 109, 111, 118, 118, 122, 123, 168, 168, 184, 184, 202, 202, 203, 203, 204, 204, 262, 262]}}, "density_of_states": {"bin_width_cm-1": 20, "percent_of_modes": [2, 15, 24, 19, 1, 6, 6, 0, 4, 4, 12, 0, 0, 4]}, "mean_frequency_cm-1": 98, "mean_frequency_by_element_cm-1": {"Cs": 50, "Au": 71, "Ge": 140}, "debye_temperature_of_the_mean_frequency_K": 187, "widest_gap_cm-1": 58, "branch_groups": [{"branches": 30, "range_cm-1": [0, 93], "kinetic_energy_percent": {"Cs": 59, "Ge": 25, "Au": 16}}, {"branches": 6, "range_cm-1": [109, 127], "kinetic_energy_percent": {"Ge": 81, "Au": 17}}, {"branches": 2, "range_cm-1": [167, 169], "kinetic_energy_percent": {"Ge": 100}}, {"branches": 2, "range_cm-1": [184, 194], "kinetic_energy_percent": {"Ge": 99}}, {"branches": 6, "range_cm-1": [202, 204], "kinetic_energy_percent": {"Ge": 95}}, {"branches": 2, "range_cm-1": [262, 265], "kinetic_energy_percent": {"Ge": 100}}], "zero_point_energy_meV_per_atom": 18.2, "vibrational_free_energy_meV_per_atom": {"50 K": 15, "100 K": 5, "200 K": -30, "298 K": -76, "600 K": -263, "1000 K": -571}, "vibrational_entropy_J_per_K_mol_atoms": {"50 K": 12.9, "100 K": 25.3, "200 K": 40.7, "298 K": 50.3, "600 K": 67.4, "1000 K": 80.1}, "isochoric_heat_capacity_J_per_K_mol_atoms": {"50 K": 14.9, "100 K": 20.5, "200 K": 23.5, "298 K": 24.3, "600 K": 24.8, "1000 K": 24.9}, "isochoric_specific_heat_at_298_K_J_per_g_K": 0.219, "mean_on_site_force_constant_N_per_m": {"Cs": 23, "Au": 78, "Ge": 106}, "rms_displacement_along_one_axis_at_298_K_Å": {"Cs": 0.194, "Au": 0.141, "Ge": 0.152}, "rms_displacement_along_one_axis_at_0_K_Å": {"Cs": 0.055, "Au": 0.041, "Ge": 0.051}, "rms_displacement_by_axis_at_298_K_Å": {"Cs": {"a": 0.185, "b": 0.216, "c": 0.179}, "Au": {"a": 0.155, "b": 0.151, "c": 0.111}, "Ge": {"a": 0.168, "b": 0.164, "c": 0.121}}}, "ground_state": {"method": "r²SCAN", "program": "dft", "energy_above_hull_meV_per_atom": 0, "magnetic_order": "none"}, "notes_on_the_results": {"notes": ["The optical frequencies at Γ are without the shift of the longitudinal modes, which takes none above the highest.", "The zone's boundary is listed only where a wave doubles the cell. The softest mode there has 38% of its kinetic energy on Cs, 33% on Ge and 29% on Au, and moves the atoms mostly along a."]}, "run_times": {"this_property": ["r²SCAN single point (16 atoms, 64 k-points): 30 s on 4 vCPUs (AMD EPYC).", "r²SCAN single point, 66 runs: from 15 s (16 atoms, 64 k-points) to 61 s (32 atoms, 32 k-points) on 16 vCPUs (AMD EPYC), summing to 43 min.", "r²SCAN DFPT permittivity and Born charges with their ground state (16 atoms, 48 k-points, 168-point k-mesh for the density and further k-points of its own for the field's response): 2.9 min on 16 vCPUs (AMD EPYC).", "phonopy, phonon spectrum and thermal properties from given force constants (16 atoms): 2 s on 4 vCPUs (AMD EPYC).", "phonopy, phonon density of states from given force constants (16 atoms): 1 s on 4 vCPUs (AMD EPYC).", "phonopy, phonon dispersion from given force constants (16 atoms): 1 s on 4 vCPUs (AMD EPYC).", "Together these used 12 vCPU-hours."]}}